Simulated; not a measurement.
{"formula": "CaZrO3", "space_group": "Pnma", "property": "band gap", "method": {"name": "HSE06, without phonons or spin–orbit coupling, but for the values that name the coupling", "program": "dft", "known_error": "In our tests on crystals other than halides to which it gave 4 to 6 eV, HSE06 missed 14 measured band gaps by 0.4 eV on average, nearly always too narrow, and 28 edges of absorption by as much, either way."}, "notes": ["The remaining notes are on the crystal's structure and ground state.", "A crystal with this formula and space group has been made, but this one began from another, predicted structure, and needn't have the same arrangement of atoms."], "caution": "The crystal's structure or ground state is in some doubt; see the notes after the results.", "values": {"band_gap_eV": 5.22, "gap_type": "direct", "valence_top_at": "Γ", "conduction_bottom_at": "Γ", "least_direct_gap_eV": 5.22, "band_gap_with_spin_orbit_eV": 5.21}, "structure": {"cell": {"a": 5.883, "b": 3.258, "c": 12.562}, "sites": [["Ca", "4c", 0.1551, 0.25, 0.204], ["Zr", "4c", 0.2581, 0.25, 0.9523], ["O", "4c", 0.0226, 0.25, 0.4089], ["O", "4c", 0.1565, 0.25, 0.7975], ["O", "4c", 0.3666, 0.25, 0.5483]], "relaxed_in": "r²SCAN", "starting_structure": "a calculated one from the Alexandria database"}, "ground_state": {"method": "r²SCAN", "program": "dft", "energy_above_hull_meV_per_atom": 59, "band_gap_eV": 4.14, "magnetic_order": "none"}, "notes_on_the_results": {"notes": ["The gap with spin–orbit coupling is HSE06's, less the 0.01 eV that the coupling takes from the gap in r²SCAN on this structure.", "The remaining notes are on the crystal's structure and ground state.", "The crystal lies 59 meV per atom above another structure of this formula, a measured one (COD 1532747) in space group Pnma too but with its atoms arranged differently."]}, "run_times": {"this_property": ["HSE06 single point with band energies (20 atoms, 24 k-points, bands at 2 k-points): 17 s on 16 vCPUs (AMD EPYC).", "r²SCAN+SOC single point with band energies (20 atoms, 40 k-points, with a search for the band edges over many further k-points): 21 s on 16 vCPUs (AMD EPYC).", "Together these used 10 vCPU-minutes.", "Of these, the runs added for a study of the band edges with spin–orbit coupling (methods run: r²SCAN+SOC) used 5.6 vCPU-minutes.", "A calculation may also rest on runs that weren't added for it."]}}